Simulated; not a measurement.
{"formula": "C14H8Cu2N6O", "space_group": "C2/c", "property": "point defect", "of": {"defect": "O vacancy"}, "method": {"name": "DD-RSH-CAM supercell at one k-point, with the atoms held where r²SCAN+rVV10 left them after a search in PBEsol, and corrected for its size", "program": "VASP 6.6.1, with our DFT code for the band gap and the permittivities, and pydefect 0.10.1 for the correction", "known_error": "Seven anion vacancies' levels were 0.2 eV from measured ones on average."}, "notes": ["Charges from +2 to −2 were calculated, in a supercell of 124 atoms whose images lie 9.6 Å apart. There, at one mean-value k-point, away from Γ, VASP relaxed 14 defect structures with PBEsol, and then, with r²SCAN+rVV10, the best at each charge that the defect held. A relaxation stops, often at its first step in the second functional, once it is predicted to gain under 4 meV more in the first or 8 meV in the second, and that gain is counted. One that runs out of steps may have up to 50 meV left. The size correction (after Kumagai and Oba) uses a static permittivity of 3.7 to 4.9 by axis.", "The remaining notes are on the crystal's structure and ground state.", "r²SCAN+rVV10 puts Cu's and Ag's filled d levels too high, so such a compound's gap is typically 0.6 to 1.1 eV too narrow, and can close."], "caution": "Some of these results are doubtful; see the notes after them.", "values": {"host_band_gap_eV": 3.68, "stable_charges": [0, -1], "transition_levels": [{"charges": "0/-1", "above_valence_band_eV": 2.39, "below_conduction_band_eV": 1.29}]}, "structure": {"cell": {"a": 9.617, "b": 15.542, "c": 9.269, "beta": 108.59}, "sites": [["Cu", "8f", 0.2116, 0.0508, 0.1653], ["C", "8f", 0.0065, 0.2029, 0.4224], ["C", "8f", 0.0482, 0.289, 0.4387], ["C", "8f", 0.0583, 0.3527, 0.1047], ["C", "8f", 0.1155, 0.2908, 0.7831], ["C", "8f", 0.2055, 0.004, 0.4858], ["C", "8f", 0.2043, 0.3282, 0.1619], ["C", "8f", 0.2361, 0.2408, 0.1701], ["O", "4e", 0, 0.7636, 0.25], ["N", "8f", 0.0754, 0.3713, 0.7713], ["N", "8f", 0.1337, 0.1781, 0.1306], ["N", "8f", 0.2067, 0.026, 0.3654], ["H", "8f", 0.0287, 0.4203, 0.0939], ["H", "8f", 0.0862, 0.1511, 0.4526], ["H", "8f", 0.163, 0.3066, 0.4843], ["H", "8f", 0.209, 0.1244, 0.8036]], "relaxed_in": "r²SCAN+rVV10", "starting_structure": "a measured one from the Crystallography Open Database"}, "ground_state": {"method": "r²SCAN+rVV10", "program": "our DFT code", "energy_above_hull_meV_per_atom": 292, "magnetic_order": "none"}, "notes_on_the_results": {"notes": ["VASP then ran DD-RSH-CAM on three of the defect's structures and on the perfect cell, with the atoms held. Those are the states that were stable in r²SCAN or might become so, and the hybrid hasn't tested any other charge. The valence-band top is the perfect cell's highest level, moved by r²SCAN's step from its k-point to the true top, and the gap of 3.7 eV is DD-RSH-CAM's by our DFT code. DD-RSH-CAM's share of exact exchange falls from 100% at short range to 26% at long range, which is the inverse of the crystal's electronic permittivity, and is half way between at 0.4 Å. In our tests DD-RSH-CAM gives Cu₂O its measured gap, but makes those of CuCl, CuBr and CuI 0.5 to 0.8 eV too wide.", "As the Fermi level rises through the gap, the defect's charge goes from 0 to −1. (0/−1) lies 2.39 eV above the valence-band top and 1.29 eV below the conduction-band bottom. No positive state was found to be stable in the gap.", "Counting from the valence-band top, the study from r²SCAN+rVV10's energies, in HSE06's gap of 1.8 eV, has (0/−1) not settled.", "At a charge of 0, its 2 nearest C (at first 1.35 Å away) move about 0.05 Å outwards. At a charge of −1, with one unpaired electron and 62% of the atoms' spin on four C and four N, its 2 nearest C (at first 1.35 Å away) move by under 0.05 Å on average.", "At a charge of 0, DD-RSH-CAM leaves a force of 2.7 eV/Å, net of any in the perfect cell, on an atom, so that state might gain up to some tenths of an eV by relaxing.", "The remaining notes are on the crystal's structure and ground state.", "Its volume ends 5% smaller than in the measured structure from which it began. The calculation leaves out thermal and zero-point expansion."]}, "run_times": {"this_property": ["Our DFT code, r²SCAN DFPT permittivity and Born charges with their ground state (62 atoms, 32 k-points, further k-points of its own for the field's response): 92 s on 16 vCPUs (Intel Xeon).", "Our DFT code, RPA@r²SCAN dielectric matrix at one q-point with its ground state (62 atoms, 1 k-point, 2,739 empty bands, 100 eV screening cutoff): 2.2 min on 16 vCPUs (Intel Xeon).", "Our DFT code, DD-RSH-CAM single point (62 atoms, 3×3×3 k-mesh): 3.5 min on 32 vCPUs (AMD EPYC).", "Our DFT code, DD-RSH-CAM's screened stand-in single point with band energies (62 atoms, 3×3×3 k-mesh, bands at 4 k-points): 10 min on 32 vCPUs (Intel Xeon).", "Our DFT code, r²SCAN single point, 2 runs (62 atoms): 11 s (18 k-points) and 20 s (4×4×4 k-mesh) on 16 vCPUs (AMD EPYC).", "Our DFT code, r²SCAN single point with band energies, 4 runs (62 atoms): from 13 s (30 k-points, bands at 4 k-points) to 33 s (32 k-points, bands at 78 k-points) on 16 vCPUs (AMD EPYC), summing to 87 s.", "Our DFT code, HSE06 single point with band energies (62 atoms, 3×3×3 k-mesh, bands at 4 k-points): 6.1 min on 32 vCPUs (Intel Xeon).", "Our DFT code, r²SCAN DFPT Γ-point phonons, permittivity and Born charges with their ground state (62 atoms, 32 k-points, further k-points of its own for the field's response): 7.9 min on 16 vCPUs (Intel Xeon).", "pydefect, finite-size charge corrections, 15 runs: 2 to 3 s each on 4 vCPUs, summing to 37 s.", "Its runs, timed or not, include those on the perfect crystal, and the semilocal search for the defect's structures."]}}